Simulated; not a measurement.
{"formula": "In7Te10", "space_group": "R32", "property": "second-order optical susceptibility", "method": {"name": "r²SCAN perturbation theory to third order, for the electrons at low frequency with the ions held, on the structure from r²SCAN+rVV10", "program": "The DFT code, with our own scripts for the figures over directions", "known_error": "In our tests on CdTe, ZnGeP₂, GaAs and ZnO, whose gaps in r²SCAN are under 1.5 eV, the largest entries were 1.2, 1.2, 1.35 and 3.2 times those measured with infrared light (ZnO's by Zu et al., arXiv:2304.14532), and a smaller entry was far rougher."}, "notes": ["The response has local fields but no excitons, and keeps r²SCAN's own gap, which is about 1.4 eV on its k-mesh, though a mesh can miss the band edges.", "d is half of χ⁽²⁾, in Voigt's notation with x along a and z along c. Symmetry, and Kleinman's at low frequency, gives the entries that aren't listed, and all change sign in the inverted crystal.", "A powder's d is Kurtz and Perry's root mean square over orientations, which ignores phase matching. The largest d is a size, without its sign.", "The values leave out spin–orbit coupling.", "The remaining notes are on the crystal's structure and ground state.", "The gap in r²SCAN+rVV10 is typically 20 to 30% too narrow, by our tests.", "With spin–orbit coupling a gap in r²SCAN+rVV10 is usually too narrow, so it needn't be nearer the real one than the gap without."], "caution": "The crystal's structure or ground state is in some doubt; see the notes after the results.", "values": {"powder_d_pm_per_V": 19.3, "largest_d_with_pump_and_harmonic_polarised_alike_pm_per_V": 27.9, "light_polarised_for_that_d": "along a", "d_pm_per_V": {"d11": 27.9}, "refractive_indices_for_light_polarised": {"across c": 2.865, "along c": 2.976}, "miller_ratio_pm_per_V": 0.047}, "structure": {"cell": {"a": 14.998, "c": 19.016}, "sites": [["In", "6c", 0, 0, 0.073], ["In", "18f", -0.001, 0.5789, 0.2512], ["In", "18f", 0.0833, 0.8884, 0.2699], ["Te", "6c", 0, 0, 0.3362], ["Te", "9d", 0.402, 0, 0], ["Te", "9e", 0.8366, 0, 0.5], ["Te", "18f", 0.0297, 0.5642, 0.398], ["Te", "18f", 0.0444, 0.1933, 0.1299]], "relaxed_in": "r²SCAN+rVV10", "starting_structure": "a measured one from the Crystallography Open Database"}, "ground_state": {"method": "r²SCAN+rVV10", "program": "dft", "energy_above_hull_meV_per_atom": 0, "magnetic_order": "none"}, "notes_on_the_results": {"notes": ["Miller's ratio is the powder's d over the cube of the mean linear susceptibility. The run bounds its own numerical error at 0.01 pm/V in an entry of d.", "The remaining notes are on the crystal's structure and ground state.", "The ground state's band edges weren't searched for again with spin–orbit coupling, so its gap with that may be too wide."]}, "run_times": {"this_property": ["r²SCAN DFPT Raman tensors and χ⁽²⁾ with their ground state (34 atoms, 3×3×3 k-mesh, 4×4×4 k-mesh for the density and further k-points of its own for the field's response): 24 min on 16 vCPUs (AMD EPYC)."]}}